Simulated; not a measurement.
{"formula": "FePt3", "space_group": "Pm-3m", "property": "magnetic ground state among collinear orders", "method": {"name": "r²SCAN", "program": "dft", "known_error": "On metals of V to Ni other than oxides and halides in our tests, it told rightly whether a magnet has a net moment or is an antiferromagnet in 82 of 96, made strong magnets' net moments 14% too large on average, and gave moments to 13 of 22 that have no magnetic order."}, "notes": ["The moments are spins alone, and a site's is that within a sphere whose radius is about 0.4 of its atom's shortest bond.", "The values with spin–orbit coupling rest on a further run, with no atom moved and the spins started along c. All the others leave it out.", "r²SCAN can give a metal moments that are too large, or that the real one lacks, and can choose the wrong order."], "caution": "Some of these results are doubtful; see the notes after them.", "structure": {"cell": {"a": 3.884}, "sites": [["Fe", "1a", 0, 0, 0], ["Pt", "3c", 0, 0.5, 0.5]], "relaxed_in": "r²SCAN", "starting_structure": "a measured one from the Crystallography Open Database"}, "values": {"magnetic_order": "antiferromagnetic", "kind_of_order_is_decided_in_this_method": true, "net_moment_μB_per_formula_unit": 0.0, "site_moments_μB": {"Fe": [3.61, -3.61], "Pt": [0.16, -0.16, 0.0]}, "with_spin_orbit": {"sizes_of_spin_moments_μB": {"Fe": 3.59, "Pt": {"from": 0.0, "to": 0.15}}}, "without_it_on_the_same_k_points": {"sizes_of_spin_moments_μB": {"Fe": 3.6, "Pt": {"from": 0.0, "to": 0.15}}}, "list_of_orders": [{"order": "spins opposed in half of the Fe–Fe pairs at 3.89 Å", "energy_meV_per_magnetic_atom": -33}, {"order": "the ground state's order (spins opposed in 1/3 of the Fe–Fe pairs at 3.89 Å)", "energy_meV_per_magnetic_atom": -30}, {"order": "spins opposed in 2/3 of the Fe–Fe pairs at 3.89 Å", "energy_meV_per_magnetic_atom": -30}, {"order": "parallel spins", "energy_meV_per_magnetic_atom": 0}, {"order": "spins opposed in all of the Fe–Fe pairs at 3.89 Å", "energy_meV_per_magnetic_atom": 39}]}, "measured": ["The measured magnetic order is antiferromagnetic, k = (1/2, 1/2, 0), on a chemically ordered bulk sample, at low temperature (quoted by Maat et al., Physical Review B, 2001).", "The measured ordered moment of its Fe atoms is 3.3 μB, in the phase with alternating ferromagnetic (110) sheets, on a bulk sample (quoted by Maat et al., Physical Review B, 2001).", "A real order can be non-collinear, or repeat over a longer distance than any of the few arrangements that are calculated.", "An ordered moment that is measured by neutrons includes the orbital part, and in an antiferromagnet is lowered by zero-point fluctuations of the spins, while a calculated one is the spin within a sphere.", "Measured on Pt3Fe (disordered, Fm-3m): saturation moment per atom 1 μB (disordered by plastic deformation, 24.9 at.% Fe).", "Measured on Fe0.25Pt0.75 (alloy, Fm-3m): saturation moment per atom 0.94 μB (4.2 K, magnetization)."], "ground_state": {"method": "r²SCAN", "program": "dft", "energy_above_hull_meV_per_atom": 0}, "notes_on_the_results": {"notes": ["By their coarse meshes of k-points, the list's energies can be several meV off.", "Learned potentials relaxed some other structures of this formula and put them higher, and DFT didn't calculate them, so one may still be lower.", "Spins are opposed in 1/3 of the Fe–Fe pairs at 3.88 Å and in 2/3 at 5.49 Å. The spins form alternating (100) layers, 3.9 Å apart.", "This is the lowest state found from seven collinear starts. The list's distances and energies, per Fe, are from rougher runs with fewer k-points, on the structure relaxed from parallel spins. With the two compared states relaxed and with the full k-points, this state lies 36 meV per Fe below parallel spins. The order that is lowest in the list ends 5.4 meV per Fe above this one. The list leaves out the state without moments, which lies at +2168.", "By our own fit to the orders' energies, the couplings compete. So a non-collinear order, which this search leaves out, may be lower.", "In its magnetic order, a distortion strains the crystal by up to 0.8%, which is averaged out in the structure that is given."]}}